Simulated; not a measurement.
{"formula": "Hf3Pt3Zn2", "space_group": "P6_3/mcm", "property": "relaxed structure and formation energy", "method": {"name": "r²SCAN", "program": "dft", "known_error": "On alloys and other crystals with few anions or none in our tests, it missed measured formation enthalpies by 0.05 eV per atom and volumes by 1.5% on average. Its competing phases and elements may have used any of our builds. Put on one zero, their energies agreed within 0.13 meV per atom in nine of ten, but about one magnetic run in fifty ended in another state."}, "notes": ["A learned potential took the relaxation's first steps, and DFT finished it. No distortion of lower symmetry was looked for, except any that an order of spins or orbitals brings, so the crystal may be unstable against one.", "The values with spin–orbit coupling rest on a further run, with no atom moved. All the others leave it out.", "The hull is built from a list of measured and predicted phases of these elements, in the same method. Most of those were relaxed by a learned potential and then loosely by DFT, which in a few left the potential's cell as it was.", "In our tests the cohesive energies of 22 transition metals missed by 0.4 eV per atom on average, and a compound carries its elements' errors in proportion.", "The states at the Fermi level are averaged over about 0.1 eV.", "The formation energy is relative to hcp Hf, fcc Pt and hcp Zn.", "Our list of phases has no other structure of this formula, so none was compared."], "structure": {"cell": {"a": 7.876, "c": 5.208}, "sites": [["Hf", "6g", 0.2544, 0, 0.25], ["Pt", "6g", 0.6081, 0, 0.25], ["Zn", "4d", "1/3", "2/3", 0]], "relaxed_in": "r²SCAN", "before_relaxation": {"source": "a calculated one from the Alexandria database", "space_group": "P6_3/mcm", "cell": {"a": 7.935, "c": 5.225}, "sites": [["Hf", "6g", 0.2545, 0, 0.25], ["Pt", "6g", 0.6092, 0, 0.25], ["Zn", "4d", "1/3", "2/3", 0]]}}, "values": {"formation_energy_eV_per_atom": -0.924, "energy_above_hull_meV_per_atom": 62, "cohesive_energy_eV_per_atom": 5.81, "band_gap_eV": 0.0, "states_at_fermi_level_per_eV_per_atom": 0.59, "unenhanced_sommerfeld_coefficient_mJ_per_K2_per_mol_of_atoms": 1.4, "density_g_per_cm3": 14.85, "volume_Å3_per_atom": 17.49, "magnetic_order": "none", "formation_energy_with_spin_orbit_eV_per_atom": -0.921, "band_gap_with_spin_orbit_eV": 0.0, "states_at_fermi_level_with_spin_orbit_per_eV_per_atom": 0.55, "dimensions_of_bonding": 3, "is_polar": false, "nearest_neighbours_Å": {"Zn–Zn": 2.6, "Hf–Pt": 2.71}, "neighbours": {"Hf": "5 Pt (2 at 2.71, 1 at 2.79 and 2 at 2.82 Å), 4 Zn at 3.26 Å and 6 Hf (4 at 3.29 and 2 at 3.47 Å)", "Pt": "5 Hf (2 at 2.71, 1 at 2.79 and 2 at 2.82 Å), 4 Zn at 2.76 Å and 2 Pt at 3.11 Å", "Zn": "2 Zn at 2.60 Å, 6 Pt at 2.76 Å and 6 Hf at 3.26 Å"}, "lowest_mixture_of_other_formulas": [{"formula": "HfPtZn", "space_group": "Cmcm", "share_of_atoms": 0.75, "formation_energy_eV_per_atom": -0.908, "structure_is_by_analogy": true}, {"formula": "HfPt", "space_group": "Cmcm", "share_of_atoms": 0.25, "formation_energy_eV_per_atom": -1.221, "structure_is_from": "the Materials Project"}], "energy_above_that_mixture_meV_per_atom": 62}, "notes_on_the_results": {"notes": ["No lower state came from starting with parallel or opposed spins."]}, "run_times": {"relaxation_and_ground_state": ["The learned potential PET-MAD, first guess at the structure, which DFT may not use (16 atoms): 11 s on 4 vCPUs (Intel Xeon).", "r²SCAN single point, 9 runs (16 atoms): from 21 s (200 k-points, light settings) to 53 s (175 k-points, spin-polarised, light settings) on 4 vCPUs (Intel Xeon), summing to 4.8 min.", "r²SCAN single point, 4 runs (spin-polarised, light settings): from 22 s (16 atoms, 175 k-points) to 2.2 min (32 atoms, 126 k-points) on 16 vCPUs (Intel Xeon), summing to 4.8 min.", "r²SCAN relaxation, 2 runs (16 atoms): 11 s (175 k-points, 5 steps) and 30 s (490 k-points, 4 steps) on 16 vCPUs (Intel Xeon).", "r²SCAN single point with band energies (16 atoms, 200 k-points, bands at 104 k-points): 23 s on 16 vCPUs (Intel Xeon).", "r²SCAN single point with density of states (16 atoms, 96 k-points, 768-point k-mesh for the density of states): 8 s on 16 vCPUs (AMD EPYC).", "r²SCAN+SOC single point with density of states (16 atoms, 96 k-points, 768-point k-mesh for the density of states): 1.8 min on 16 vCPUs (Intel Xeon).", "Together these used 2.4 vCPU-hours."]}}